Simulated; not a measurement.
{"formula": "Hf2GaAl3", "space_group": "R-3m", "property": "plasma frequency and Fermi velocity", "method": {"name": "r²SCAN", "program": "The DFT code and BoltzTraP2 26.3.1", "known_error": "In our tests on 28 metals, its plasma frequencies missed the measured ones by 13% in the median and were mostly too high, most of all in the magnets Fe and FeSn, at 1.7 and 2.6 times the measured."}, "notes": ["BoltzTraP2 interpolated the bands from 4237 irreducible k-points. The sums over the Fermi surface are at 300 K, without spin–orbit coupling. The plasma frequency is Drude's, unscreened. All electrons are taken to have one mean free path λ, which isn't calculated. Correlations that make electrons heavier are left out."], "structure": {"cell": {"a": 5.25, "c": 12.732}, "sites": [["Hf", "6c", 0, 0, 0.3763], ["Ga", "3a", 0, 0, 0], ["Al", "9d", 0.5, 0, 0.5]], "relaxed_in": "r²SCAN", "starting_structure": "a calculated one from the Alexandria database"}, "values": {"plasma_frequency_eV": 2.2, "rms_fermi_velocity_1e5_m_per_s": 3.72, "resistivity_times_mean_free_path_1e-16_ohm_m2": 43.0, "lowest_plasma_frequency_eV": 2.12, "highest_plasma_frequency_eV": 2.35, "resistivity_times_mean_free_path_along_best_axis_1e-16_ohm_m2": 39.7, "resistivity_times_mean_free_path_along_worst_axis_1e-16_ohm_m2": 44.9}, "ground_state": {"method": "r²SCAN", "program": "dft", "energy_above_hull_meV_per_atom": 8, "magnetic_order": "none"}, "notes_on_the_results": {"notes": ["The plasma frequency is 2.12 eV in the ab plane and 2.35 along c, with a root mean square of 2.20. On their own k-mesh, these sums have 0.23 states per eV and atom at the Fermi level.", "The resistivity times λ is 44.9 × 10⁻¹⁶ Ω m² in the ab plane and 39.7 along c, with a harmonic mean of 43.0."]}, "run_times": {"this_property": ["r²SCAN single point with band energies, 6 runs (6 atoms, 432 k-points): from 12 s (bands at 85 k-points) to 32 s (bands at 320 k-points) on 4 vCPUs (AMD EPYC), summing to 2.2 min.", "r²SCAN single point with band energies, 4 runs (6 atoms, 432 k-points): from 8 s (bands at 580 k-points) to 18 s (bands at 2,119 k-points) on 16 vCPUs (AMD EPYC), summing to 56 s.", "BoltzTraP2, band interpolation and Boltzmann transport, 4 runs (6 atoms, 5 bands): from 4 s (85 irreducible k-points) to 14 s (1,469 irreducible k-points) on 4 vCPUs (AMD EPYC), summing to 30 s.", "BoltzTraP2, band interpolation and Boltzmann transport (6 atoms, 5 bands, 4,237 irreducible k-points): 70 s on 32 vCPUs (Intel Xeon).", "Together these used 63 vCPU-minutes."]}}